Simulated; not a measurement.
{"formula": "Ti6CuZn", "space_group": "P4/mmm", "property": "Bader charges", "method": {"name": "r²SCAN, with Bader's analysis of the density", "program": "our DFT code", "known_error": "In our tests on over 100 crystals, our DFT code's and VASP's mean charges of an element differed by 0.01 e in the median, and by about 0.3 e at most, in perchlorates, where our DFT code's match a calculation with all the electrons."}, "notes": ["A Bader charge is not an oxidation state: in a salt it's usually smaller, and in an alloy it also counts how the atoms share the space.", "Our own script averages the atoms' charges, and gives any maximum of the density on a bond between two like atoms of a non-metal or metalloid to those atoms.", "Electrons between the atoms, as in an electride, count as an atom's unless the density has a maximum there."], "caution": "The crystal's structure or ground state is in some doubt; see the notes after the results.", "values": {"mean_charges_e": {"Ti": 0.58, "Cu": -1.82, "Zn": -1.63}, "mean_basin_volumes_Å3": {"Ti": 14.0, "Cu": 21.3, "Zn": 21.6}}, "structure": {"cell": {"a": 3.989, "c": 7.976}, "sites": [["Ti", "1a", 0, 0, 0], ["Ti", "1b", 0, 0, 0.5], ["Ti", "4i", 0, 0.5, 0.247], ["Cu", "1c", 0.5, 0.5, 0], ["Zn", "1d", 0.5, 0.5, 0.5]], "relaxed_in": "r²SCAN", "starting_structure": "a calculated one from the Alexandria database"}, "ground_state": {"method": "r²SCAN", "program": "our DFT code", "energy_above_hull_meV_per_atom": 74, "magnetic_order": "antiferromagnetic"}, "notes_on_the_results": {"notes": ["The remaining notes are on the crystal's structure and ground state.", "DFT often gives a metal weak moments that the real one lacks, so this one's may not be real.", "In its magnetic order, a distortion strains the crystal by up to 0.3%, which is averaged out in the structure that is given."]}, "run_times": {"this_property": ["Our DFT code, r²SCAN single point with Bader charges (16 atoms, 400 k-points, spin-polarised): 78 s on 16 vCPUs (AMD EPYC)."]}}